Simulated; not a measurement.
{"formula": "Sc4Zr3O12", "space_group": "P1", "property": "relaxed structure and formation energy", "method": {"name": "r²SCAN", "program": "dft", "known_error": "On oxides and halides in our tests, it missed measured formation enthalpies by 0.07 eV per atom and volumes by 1% on average. Its competing phases and elements may have used any of our builds. Put on one zero, their energies agreed within 0.13 meV per atom in nine of ten, but about one magnetic run in fifty ended in another state."}, "notes": ["A learned potential took the relaxation's first steps, and DFT finished it. No distortion of lower symmetry was looked for, except any that an order of spins or orbitals brings, so the crystal may be unstable against one.", "The hull is built from a list of measured and predicted phases of these elements, in the same method. Most of those were relaxed by a learned potential and then loosely by DFT, which in a few left the potential's cell as it was.", "In our tests the cohesive energies of 22 transition metals missed by 0.4 eV per atom on average, and a compound carries its elements' errors in proportion.", "A label such as Sc1 counts that element's sites, in the structure's order.", "The formation energy is relative to hcp Sc (ferromagnetic in r²SCAN, unlike the real metal; the moments lower that metal by about 40 meV per Sc atom), ω-Zr (lower in r²SCAN than its usual form) and O₂ molecules.", "The relaxed crystal is itself among the listed phases, one from the Materials Project.", "The gap in r²SCAN is typically 20 to 30% too narrow, by our tests."], "values": {"formation_energy_eV_per_atom": -3.783, "energy_above_hull_meV_per_atom": 20, "cohesive_energy_eV_per_atom": 7.32, "band_gap_eV": 4.58, "gap_is_direct": false, "least_direct_gap_eV": 4.6, "density_g_per_cm3": 4.81, "volume_Å3_per_atom": 11.74, "magnetic_order": "none", "dimensions_of_bonding": 3, "is_polar": true, "nearest_neighbours_Å": {"Sc–O": 2.05, "Zr–O": 2.05}, "neighbours": {"Sc1, Sc2, Sc3, Sc4, Sc5, Sc6, Sc7 and Sc8": "7 O (6 at 2.05 to 2.28 and 1 at 2.59 to 2.73 Å)", "Zr1 and Zr2": "6 O at 2.05 to 2.13 Å [ZrO₆ octahedron, angles 80 to 102°]", "Zr3": "7 O (6 at 2.06 to 2.24 and 1 at 2.50 Å)", "Zr4, Zr5 and Zr6": "7 O at 2.06 to 2.49 Å", "O1, O3, O4, O8, O11 and O21": "2 Zr at 2.07 to 2.12 Å and 2 Sc (1 at 2.10 to 2.12 and 1 at 2.59 to 2.73 Å)", "O2, O6 and O22": "2 Zr (1 at 2.07 to 2.09 and 1 at 2.48 to 2.50 Å) and 2 Sc at 2.12 to 2.15 Å", "O5": "1 Zr at 2.05 Å and 3 Sc (2 at 2.09 and 1 at 2.63 Å)", "O7": "3 Zr (1 at 2.11, 1 at 2.13 and 1 at 2.49 Å) and 1 Sc at 2.16 Å", "O9, O10, O13, O15 and O18": "1 Zr at 2.06 to 2.16 Å and 3 Sc at 2.05 to 2.28 Å", "O12": "2 Zr at 2.07 and 2.09 Å and 2 Sc at 2.10 and 2.70 Å", "O14, O16 and O23": "2 Zr at 2.06 to 2.25 Å and 2 Sc at 2.11 to 2.25 Å", "O17": "2 Zr at 2.09 and 2.15 Å and 2 Sc at 2.19 and 2.25 Å", "O19, O20 and O24": "3 Sc at 2.05 to 2.22 Å and 1 Zr at 2.16 to 2.23 Å"}, "shortest_distances_of_other_pairs_Å": {"Sc–Zr": 3.31, "Sc–Sc": 3.33, "Zr–Zr": 3.4}, "lowest_mixture_of_other_formulas": [{"formula": "Sc2O3", "space_group": "Ia-3", "share_of_atoms": 0.526, "formation_energy_eV_per_atom": -3.857, "structure_is_from": "the Materials Project"}, {"formula": "ZrO2", "space_group": "P2_1/c", "share_of_atoms": 0.474, "formation_energy_eV_per_atom": -3.742, "structure_is_from": "the Materials Project"}], "energy_above_that_mixture_meV_per_atom": 20}, "structure": {"cell": {"a": 6.148, "b": 6.172, "c": 12.327, "alpha": 99.58, "beta": 99.46, "gamma": 99.53}, "sites": [["Sc", "1a", 0, 0, 0], ["Sc", "1a", -0.0036, 1.0004, 0.4964], ["Sc", "1a", 0.2786, 0.214, 0.3143], ["Sc", "1a", 0.4565, 0.7519, 0.9606], ["Sc", "1a", 0.5304, 0.2878, 0.0876], ["Sc", "1a", 0.5275, 0.2788, 0.5841], ["Sc", "1a", 0.7449, 0.9214, 0.7268], ["Sc", "1a", 0.816, 0.4629, 0.3524], ["Zr", "1a", 0.1322, 0.5998, 0.6533], ["Zr", "1a", 0.1349, 0.6007, 0.1558], ["Zr", "1a", 0.2754, 0.2128, 0.8136], ["Zr", "1a", 0.4465, 0.7428, 0.4632], ["Zr", "1a", 0.7478, 0.9195, 0.2256], ["Zr", "1a", 0.8236, 0.4719, 0.8517], ["O", "1a", 0.0364, 0.6647, 0.9961], ["O", "1a", 0.0547, 0.667, 0.4943], ["O", "1a", 0.0765, 0.9292, 0.2027], ["O", "1a", 0.08, 0.9204, 0.7092], ["O", "1a", 0.1988, 0.286, 0.1084], ["O", "1a", 0.1977, 0.2773, 0.617], ["O", "1a", 0.2158, 0.5406, 0.8192], ["O", "1a", 0.2352, 0.5471, 0.3163], ["O", "1a", 0.3167, 0.0249, 0.4445], ["O", "1a", 0.3166, 0.0271, 0.9418], ["O", "1a", 0.4545, 0.7101, 0.1262], ["O", "1a", 0.4558, 0.7009, 0.6283], ["O", "1a", 0.5606, 0.1808, 0.2462], ["O", "1a", 0.5592, 0.1841, 0.7476], ["O", "1a", 0.559, 0.4283, 0.4488], ["O", "1a", 0.5593, 0.4272, 0.9443], ["O", "1a", 0.707, 0.7851, 0.3674], ["O", "1a", 0.7129, 0.7837, 0.8648], ["O", "1a", 0.7196, 0.0301, 0.0673], ["O", "1a", 0.7156, 0.0203, 0.5669], ["O", "1a", 0.811, 0.5082, 0.6855], ["O", "1a", 0.81, 0.5276, 0.1884], ["O", "1a", 0.9563, 0.1883, 0.8686], ["O", "1a", 0.957, 0.1844, 0.3671]], "relaxed_in": "r²SCAN", "before_relaxation": {"source": "a calculated one from the Materials Project", "space_group": "P1", "cell": {"a": 6.217, "b": 6.241, "c": 12.457, "alpha": 99.54, "beta": 99.41, "gamma": 99.55}, "sites": [["Sc", "1a", 0, 0, 0], ["Sc", "1a", 0.0001, 0.9998, 0.4979], ["Sc", "1a", 0.2784, 0.2111, 0.3173], ["Sc", "1a", 0.4585, 0.7511, 0.9625], ["Sc", "1a", 0.5309, 0.2864, 0.0897], ["Sc", "1a", 0.5315, 0.2765, 0.5852], ["Sc", "1a", 0.7461, 0.9244, 0.7279], ["Sc", "1a", 0.8165, 0.4604, 0.3543], ["Zr", "1a", 0.135, 0.6, 0.6543], ["Zr", "1a", 0.1365, 0.5984, 0.1574], ["Zr", "1a", 0.2776, 0.2117, 0.8157], ["Zr", "1a", 0.4527, 0.7419, 0.4638], ["Zr", "1a", 0.7482, 0.9209, 0.2268], ["Zr", "1a", 0.824, 0.4729, 0.854], ["O", "1a", 0.0423, 0.6673, 0.9971], ["O", "1a", 0.0489, 0.6653, 0.4959], ["O", "1a", 0.0761, 0.9275, 0.2046], ["O", "1a", 0.0797, 0.9227, 0.7093], ["O", "1a", 0.1984, 0.2842, 0.1076], ["O", "1a", 0.2023, 0.2796, 0.6139], ["O", "1a", 0.2249, 0.5401, 0.82], ["O", "1a", 0.2387, 0.5442, 0.3181], ["O", "1a", 0.3174, 0.0207, 0.4447], ["O", "1a", 0.3178, 0.0257, 0.9432], ["O", "1a", 0.4593, 0.704, 0.1277], ["O", "1a", 0.4591, 0.7057, 0.629], ["O", "1a", 0.5578, 0.1774, 0.2474], ["O", "1a", 0.5595, 0.1821, 0.7484], ["O", "1a", 0.5607, 0.4247, 0.4502], ["O", "1a", 0.5633, 0.4267, 0.947], ["O", "1a", 0.7096, 0.7819, 0.3677], ["O", "1a", 0.7143, 0.7852, 0.8661], ["O", "1a", 0.7193, 0.0283, 0.068], ["O", "1a", 0.7196, 0.0225, 0.5674], ["O", "1a", 0.8141, 0.5054, 0.688], ["O", "1a", 0.8142, 0.5162, 0.19], ["O", "1a", 0.9575, 0.1888, 0.8701], ["O", "1a", 0.9575, 0.1835, 0.3687]]}}, "notes_on_the_results": {"notes": ["Through its 7 O, each Sc shares edges with 4 to 6 Sc and 3 to 5 Zr, and corners with 0 to 2 Sc and 1 to 3 Zr. Through its 6 to 7 O, each Zr shares edges with 3 to 8 Sc and 1 to 3 Zr, and corners with 1 to 5 Sc and 1 to 3 Zr.", "Another structure of this formula, one from the Materials Project in space group P-1, is level with the crystal, and has nearly the same volume.", "No moments survive from a start with parallel spins.", "The band gap is indirect, from a point near k = (0.33, −0.24, 0.19) to the zone-boundary point k = (0.5, −0.5, 0). The least direct gap lies at the zone-boundary point k = (0.5, −0.5, 0). Here k is in the reciprocal axes of the conventional cell."]}, "run_times": {"relaxation_and_ground_state": ["The learned potential PET-MAD, first guess at the structure, which DFT may not use (38 atoms): 15 s on 4 vCPUs (Intel Xeon).", "r²SCAN single point, 2 runs (38 atoms): 25 s (24 k-points, spin-polarised) and 44 s (100 k-points) on 16 vCPUs (AMD EPYC).", "r²SCAN relaxation (38 atoms, 24 k-points, 5 steps): 23 s on 16 vCPUs (AMD EPYC).", "r²SCAN single point with band energies, 3 runs (38 atoms, 24 k-points): from 19 s (bands at 15 k-points) to 71 s (bands at 109 k-points) on 16 vCPUs, summing to 2.3 min.", "Together these used 62 vCPU-minutes."]}}